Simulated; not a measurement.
{"material": "amorphous SiO₂/largely crystalline HfO₂ with an oxide layer of 75% Yb and 25% Be", "family": "dipole layers between amorphous silica and largely crystalline hafnia", "design": {"dopant": "Be", "codopant": "Yb", "share": 75}, "added_cations_1e14_per_cm2": {"Be": 1.81, "Yb": 5.44}, "method": "Learned potentials made this structure. NEP89 quenched the two films, and PET-MAD relaxed them, and then, with every mass set to 25 u, melted the middle of the stack at 5000 K, held it at 3200 K for 4.5 ps, cooled it to 1400 K in 9 ps and then to 100 K, and relaxed it. r²SCAN in VASP at 420 eV (PAW, Γ point, dipole correction) then relaxed it for up to 12 steps, towards 0.12 eV/Å. Atoms tagged 0 stayed where the potentials put them, and those tagged 2 moved as one body. A threshold shift is the vacuum step of a blank, which is the same stack with a layer of HfO₂, less this stack's. The learned potential is poor for open 4f shells, so it melted Lu in place of Yb, and only the DFT relaxation tells the two apart. There Yb is trivalent, with its 4f electrons held in the core, so their levels are left out of the gap. Our DFT code has no PAW file of Eu, Gd or Yb with 4f in the core, so VASP calculated these cells. The undoped ones are our DFT code's.", "check_against_measurements": "This method missed its check: for six elements, differences between mean shifts were 0.32 V off, where 0.25 was allowed and predicting no change gives 0.44. That supports a large change's direction, and not its size. The other quantities are unchecked. No measured shift was compared for Be. No measured shift was compared for Yb.", "limits": "There is no silicon channel, gate metal or fixed charge, and the layer was put at the interface by hand. The potentials have no explicit long-range electrostatics. PET-MAD's energies favour large dipoles more than r²SCAN's do, so it probably exaggerates differences between layers. The slab's free faces can set its gap. The melt's height is fixed by an assumed volume for each oxide, which the added thickness mostly repeats.", "note": "This is one small glass. Its step scatters from glass to glass by 0.6 to 1.2 V, depending on the layer, so only the mean of many is a prediction. A state's shares are of its weight inside VASP's PAW spheres, and another division would give other shares.", "zero_of_the_shifts": "The blank only adds HfO₂ to HfO₂, which should shift nothing, yet its vacuum step lies 0.26 ± 0.05 V from that of the stack with no layer, for an unknown cause. So the zero of these shifts is unsure by about that much, and those from the blank were mostly more negative than the measured ones.", "threshold_shift_of_all_cells_V": {"mean": -0.31, "standard_error": 0.082, "cells": 125, "mean_from_the_stack_with_no_layer": -0.051}, "r2SCAN": {"vacuum_step_hafnia_less_silica_eV": -0.063, "slab_gap_eV": 3.691, "highest_filled_state_shares": {"O": 0.91, "Si": 0.0, "Hf": 0.07, "Yb": 0.02, "Be": 0.0}, "lowest_empty_state_shares": {"O": 0.26, "Si": 0.05, "Hf": 0.52, "Yb": 0.16, "Be": 0.01}, "threshold_shift_V": -1.798, "largest_force_left_eV_per_angstrom": 0.416, "dopants": {"Be": {"effective_coordination_number": 2.95, "oxygen_bond_angstrom": 1.543, "share_of_its_oxygens_on_Si": 0.33, "share_of_its_oxygens_on_Hf": 0.67}, "Yb": {"effective_coordination_number": 5.09, "oxygen_bond_angstrom": 2.214, "share_of_its_oxygens_on_Si": 0.19, "share_of_its_oxygens_on_Hf": 0.89}}, "Si_O_Si_bridges": 44, "oxygens_on_one_Si": 8, "O_O_bonds": 0}, "structure_from_the_learned_potentials": {"cell_angstrom": [10.5, 10.5, 29.0], "elements": "O O O O Si O Si O O O O O Si O O Si Si Si O Si Si O O O Si O Si O O Si O O O Si O O O O O Si Si O O Si O O O O O Si Si O O O O O O Si Si O Si O O O Si Si O O Si O O Si O Hf Hf O O O O O O O O O O O O Hf O O Hf Hf O O O Hf Hf O O Hf O Hf Hf O Hf Hf Hf Hf O O Hf O Hf O O O O O O O O O O Hf O O O O Hf Hf Hf Hf O O O O Hf O Hf O O Hf O O O O O O O O Yb Yb Yb O O Yb Yb O O Be Be Yb O", "tags": "0100111100100001010001101111000100100000111011001000101111110001101011012121122222111221122212221112111211211122221211112111212221121222222121111111111111111111111", "positions_angstrom": [[7.958, 3.794, 7.798], [6.083, 8.666, 10.273], [5.118, 6.359, 5.498], [9.864, 5.05, 6.247], [2.961, 9.54, 9.77], [0.823, 3.102, 10.028], [3.349, 4.41, 10.887], [6.851, 10.253, 12.262], [9.252, 0.925, 7.95], [0.346, 1.408, 5.817], [6.254, 0.53, 16.125], [6.62, 9.999, 7.812], [1.799, 3.466, 8.761], [5.679, 4.941, 7.587], [5.818, 0.955, 5.639], [0.35, 9.524, 14.431], [1.825, 1.175, 6.494], [5.979, 8.93, 11.888], [1.164, 7.209, 6.705], [4.845, 2.131, 6.19], [5.746, 4.946, 5.954], [6.521, 3.741, 9.836], [6.403, 2.402, 11.94], [1.703, 10.051, 6.5], [1.031, 3.143, 11.649], [4.833, 4.293, 15.755], [7.823, 6.518, 12.193], [7.285, 4.978, 12.08], [5.318, 7.782, 7.828], [0.31, 5.913, 7.279], [3.46, 8.271, 6.153], [2.612, 3.413, 11.93], [8.858, 8.914, 8.979], [5.643, 9.071, 8.761], [2.96, 8.307, 10.859], [2.117, 8.838, 8.578], [7.311, 4.863, 5.49], [4.976, 3.59, 5.438], [1.847, 2.175, 7.782], [2.095, 8.552, 6.98], [9.531, 7.503, 9.627], [10.19, 9.867, 12.967], [7.645, 0.781, 10.028], [9.296, 1.217, 6.32], [8.759, 6.603, 13.511], [3.284, 3.757, 9.393], [4.357, 10.012, 9.079], [9.771, 6.56, 8.304], [8.49, 6.917, 10.746], [6.4, 3.652, 8.271], [5.002, 7.804, 6.228], [8.697, 2.614, 5.744], [0.445, 7.536, 10.493], [8.28, 0.032, 5.771], [10.098, 0.175, 10.421], [8.778, 1.479, 12.319], [2.487, 5.768, 10.731], [8.925, 0.05, 9.271], [7.358, 1.135, 11.599], [1.776, 7.077, 12.859], [6.719, 10.214, 6.175], [3.318, 1.574, 5.916], [5.481, 2.404, 7.7], [0.14, 4.256, 12.322], [10.117, 0.629, 11.972], [8.514, 4.124, 6.302], [2.606, 0.29, 10.724], [6.064, 8.851, 5.55], [6.271, 3.939, 11.391], [6.605, 7.578, 12.522], [1.253, 4.799, 8.012], [1.865, 7.171, 11.221], [6.276, 2.38, 21.738], [9.571, 9.285, 19.069], [7.74, 2.378, 23.131], [0.881, 1.606, 12.308], [10.402, 4.062, 19.947], [1.022, 5.881, 21.742], [1.023, 9.385, 21.738], [1.025, 2.384, 21.748], [8.998, 9.394, 21.541], [3.787, 7.634, 23.497], [1.812, 5.353, 15.294], [8.094, 1.209, 18.127], [2.411, 7.547, 19.379], [6.593, 4.126, 23.56], [3.75, 9.395, 21.542], [3.079, 0.141, 12.683], [7.989, 3.848, 18.967], [3.785, 4.132, 23.508], [5.163, 7.629, 22.032], [7.745, 5.878, 23.13], [4.824, 9.365, 17.88], [1.348, 7.633, 23.55], [9.001, 2.382, 21.549], [5.157, 0.631, 22.03], [3.613, 5.745, 16.132], [1.983, 9.429, 13.994], [3.59, 7.555, 15.074], [10.407, 0.634, 22.033], [4.98, 0.723, 19.881], [6.315, 7.847, 18.315], [1.505, 0.856, 17.084], [6.598, 7.629, 23.556], [3.659, 6.1, 19.39], [6.208, 0.488, 18.177], [7.745, 9.382, 23.127], [3.953, 2.394, 19.435], [10.061, 0.62, 19.943], [0.059, 0.255, 15.471], [2.495, 5.881, 23.127], [6.272, 9.38, 21.742], [2.494, 2.382, 23.136], [9.032, 4.133, 23.504], [10.333, 8.088, 14.918], [1.341, 0.631, 23.56], [3.964, 1.397, 13.75], [4.89, 6.331, 17.656], [0.912, 9.733, 18.179], [7.324, 9.442, 19.024], [9.032, 0.63, 23.506], [10.012, 7.553, 19.891], [4.696, 4.236, 19.844], [9.215, 5.676, 19.327], [6.59, 0.631, 23.556], [2.441, 1.266, 18.884], [3.783, 0.634, 23.504], [1.344, 4.135, 23.562], [10.41, 7.634, 22.028], [9.349, 2.428, 19.34], [8.411, 7.489, 15.714], [10.409, 4.13, 22.036], [10.25, 5.524, 17.69], [9.0, 5.884, 21.544], [9.037, 7.635, 23.498], [3.752, 5.878, 21.544], [2.494, 9.385, 23.126], [3.75, 2.386, 21.55], [5.157, 4.127, 22.036], [9.985, 4.191, 15.24], [6.274, 5.877, 21.745], [0.899, 4.216, 16.761], [7.403, 6.272, 18.7], [5.216, 2.375, 17.847], [5.074, 7.56, 19.915], [7.868, 5.666, 16.087], [3.208, 0.217, 16.26], [4.578, 9.294, 12.663], [10.375, 2.35, 17.461], [2.284, 2.679, 16.38], [4.273, 2.186, 15.714], [0.229, 5.656, 13.818], [8.597, 1.442, 16.148], [7.61, 3.196, 16.028], [4.808, 4.61, 11.521], [3.041, 9.483, 19.371], [6.502, 4.461, 17.509], [8.969, 8.378, 17.34], [6.565, 8.134, 16.125], [8.524, 4.352, 15.649], [2.539, 7.876, 14.002], [4.792, 9.349, 15.711], [2.635, 5.051, 17.828]]}, "structure_after_r2SCAN": {"cell_angstrom": [10.5, 10.5, 29.0], "elements": "O O O O Si O Si O O O O O Si O O Si Si Si O Si Si O O O Si O Si O O Si O O O Si O O O O O Si Si O O Si O O O O O Si Si O O O O O O Si Si O Si O O O Si Si O O Si O O Si O Hf Hf O O O O O O O O O O O O Hf O O Hf Hf O O O Hf Hf O O Hf O Hf Hf O Hf Hf Hf Hf O O Hf O Hf O O O O O O O O O O Hf O O O O Hf Hf Hf Hf O O O O Hf O Hf O O Hf O O O O O O O O Yb Yb Yb O O Yb Yb O O Be Be Yb O", "tags": "0100111100100001010001101111000100100000111011001000101111110001101011012121122222111221122212221112111211211122221211112111212221121222222121111111111111111111111", "positions_angstrom": [[7.958, 3.794, 7.798], [6.092, 8.694, 10.263], [5.118, 6.359, 5.498], [9.864, 5.05, 6.247], [2.922, 9.643, 9.729], [0.793, 3.09, 9.977], [3.318, 4.524, 10.85], [6.908, 10.232, 12.261], [9.252, 0.925, 7.95], [0.346, 1.408, 5.817], [6.252, 0.436, 15.773], [6.62, 9.999, 7.812], [1.799, 3.466, 8.761], [5.679, 4.941, 7.587], [5.818, 0.955, 5.639], [0.374, 9.41, 14.247], [1.825, 1.175, 6.494], [5.988, 8.942, 11.88], [1.164, 7.209, 6.705], [4.845, 2.131, 6.19], [5.746, 4.946, 5.954], [6.494, 3.707, 9.832], [6.404, 2.387, 11.942], [1.703, 10.051, 6.5], [0.927, 3.209, 11.597], [4.825, 4.223, 15.428], [7.773, 6.503, 12.128], [7.241, 4.973, 12.042], [5.318, 7.782, 7.828], [0.31, 5.913, 7.279], [3.46, 8.271, 6.153], [2.44, 3.704, 11.926], [8.858, 8.914, 8.979], [5.643, 9.071, 8.761], [2.834, 8.52, 10.931], [2.117, 8.838, 8.578], [7.311, 4.863, 5.49], [4.976, 3.59, 5.438], [1.847, 2.175, 7.782], [2.095, 8.552, 6.98], [9.502, 7.499, 9.611], [10.202, 9.81, 12.796], [7.639, 0.774, 10.025], [9.296, 1.217, 6.32], [8.749, 6.622, 13.396], [3.269, 3.758, 9.407], [4.357, 10.012, 9.079], [9.771, 6.56, 8.304], [8.44, 6.895, 10.683], [6.4, 3.652, 8.271], [5.002, 7.804, 6.228], [8.697, 2.614, 5.744], [0.422, 7.544, 10.442], [8.28, 0.032, 5.771], [10.122, 0.227, 10.356], [8.795, 1.478, 12.308], [2.641, 5.961, 10.512], [8.916, 0.05, 9.265], [7.37, 1.134, 11.601], [1.772, 6.976, 12.728], [6.719, 10.214, 6.175], [3.318, 1.574, 5.916], [5.481, 2.404, 7.7], [-0.096, 4.267, 12.153], [10.134, 0.648, 11.914], [8.514, 4.124, 6.302], [2.596, 0.456, 10.594], [6.064, 8.851, 5.55], [6.233, 3.915, 11.387], [6.562, 7.558, 12.471], [1.253, 4.799, 8.012], [1.861, 7.23, 11.13], [6.277, 2.318, 21.347], [9.601, 9.251, 18.718], [7.742, 2.315, 22.739], [0.88, 1.653, 12.255], [10.425, 4.007, 19.541], [1.024, 5.818, 21.35], [1.024, 9.322, 21.346], [1.027, 2.321, 21.356], [9.0, 9.331, 21.149], [3.788, 7.572, 23.106], [1.803, 5.249, 15.052], [8.068, 1.175, 17.811], [2.427, 7.454, 18.988], [6.594, 4.063, 23.169], [3.751, 9.332, 21.15], [3.015, 0.142, 12.523], [8.005, 3.846, 18.618], [3.786, 4.07, 23.116], [5.164, 7.566, 21.64], [7.746, 5.815, 22.738], [4.817, 9.298, 17.525], [1.349, 7.571, 23.158], [9.002, 2.319, 21.157], [5.158, 0.568, 21.639], [3.608, 5.642, 15.85], [1.988, 9.338, 13.796], [3.6, 7.454, 14.847], [10.408, 0.571, 21.641], [5.032, 0.673, 19.51], [6.255, 7.785, 17.999], [1.555, 0.813, 16.771], [6.599, 7.566, 23.165], [3.654, 6.005, 19.049], [6.216, 0.404, 17.823], [7.746, 9.32, 22.735], [4.002, 2.334, 19.066], [10.067, 0.58, 19.568], [0.097, 0.176, 15.235], [2.496, 5.818, 22.735], [6.274, 9.317, 21.35], [2.495, 2.319, 22.744], [9.034, 4.07, 23.113], [10.414, 7.946, 14.694], [1.342, 0.568, 23.168], [3.898, 1.494, 13.403], [4.901, 6.216, 17.336], [1.003, 9.68, 17.891], [7.317, 9.35, 18.636], [9.033, 0.567, 23.114], [10.011, 7.504, 19.509], [4.746, 4.17, 19.473], [9.238, 5.637, 18.957], [6.591, 0.568, 23.164], [2.497, 1.214, 18.534], [3.784, 0.571, 23.112], [1.346, 4.072, 23.17], [10.411, 7.571, 21.637], [9.316, 2.377, 18.996], [8.447, 7.373, 15.533], [10.41, 4.068, 21.644], [10.242, 5.559, 17.286], [9.001, 5.821, 21.153], [9.038, 7.572, 23.106], [3.754, 5.816, 21.153], [2.495, 9.323, 22.734], [3.751, 2.323, 21.158], [5.158, 4.064, 21.644], [9.987, 4.077, 14.994], [6.275, 5.814, 21.354], [0.89, 4.126, 16.514], [7.495, 6.306, 18.241], [5.24, 2.294, 17.479], [5.052, 7.482, 19.565], [7.844, 5.535, 15.765], [3.232, 0.162, 15.888], [4.603, 9.335, 12.644], [10.381, 2.269, 17.145], [2.299, 2.622, 16.075], [4.296, 2.123, 15.407], [0.211, 5.638, 13.676], [8.617, 1.366, 15.832], [7.586, 3.081, 15.676], [4.773, 4.59, 11.51], [3.023, 9.391, 19.004], [6.506, 4.393, 17.164], [9.076, 8.556, 16.934], [6.606, 8.046, 15.839], [8.505, 4.234, 15.329], [2.508, 7.794, 13.854], [4.833, 9.262, 15.37], [2.636, 4.921, 17.549]]}, "run_times": ["melt and quench of 2 cells with the learned potential PET-MAD, 64 runs (163 atoms): 3,358 to 9,322 s each on 4 vCPUs (AMD EPYC).", "r²SCAN relaxation in VASP, 128 runs (163 atoms): 1,114 to 22,033 s each on 16 vCPUs (AMD EPYC, Intel Xeon).", "HSE06 single point in VASP, 4 runs (163 atoms): 1,211 to 2,397 s each on 16 vCPUs (AMD EPYC, Intel Xeon)."]}